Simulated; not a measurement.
{"formula": "La2Zn6Ga3", "space_group": "P-62m", "property": "Bader charges", "method": {"name": "r²SCAN, with Bader's analysis of the density", "program": "our DFT code", "known_error": "In our tests on over 100 crystals, our DFT code's and VASP's mean charges of an element differed by 0.01 e in the median, and by about 0.3 e at most, in perchlorates, where our DFT code's match a calculation with all the electrons."}, "notes": ["Sites are numbered by element in the order of the structure's list, and are given only where an element's atoms differ by 0.05 e or more.", "A Bader charge is not an oxidation state: in a salt it's usually smaller, and in an alloy it also counts how the atoms share the space.", "Our own script averages the atoms' charges, and gives any maximum of the density on a bond between two like atoms of a non-metal or metalloid to those atoms.", "Electrons between the atoms, as in an electride, count as an atom's unless the density has a maximum there."], "structure": {"cell": {"a": 7.689, "c": 4.197}, "sites": [["La", "2c", "1/3", "2/3", 0], ["Zn", "3f", 0.1886, 0, 0], ["Zn", "3g", 0.7066, 0, 0.5], ["Ga", "3g", 0.3687, 0, 0.5]], "relaxed_in": "r²SCAN", "starting_structure": "a calculated one from the Alexandria database"}, "values": {"mean_charges_e": {"La": 1.45, "Zn": -0.16, "Ga": -0.65}, "charges_of_unlike_sites_e": {"Zn1": -0.19, "Zn2": -0.12}, "mean_basin_volumes_Å3": {"La": 23.1, "Zn": 17.7, "Ga": 20.8}}, "ground_state": {"method": "r²SCAN", "program": "our DFT code", "energy_above_hull_meV_per_atom": 73, "magnetic_order": "none"}, "run_times": {"this_property": ["Our DFT code, r²SCAN single point with Bader charges (11 atoms, 588 k-points): 53 s on 4 vCPUs (AMD EPYC)."]}}